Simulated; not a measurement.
{"formula": "La4MgSi3O13", "space_group": "P6_3", "property": "relaxed structure and formation energy", "method": {"name": "r²SCAN", "program": "dft", "known_error": "On oxides and halides in our tests, it missed measured formation enthalpies by 0.07 eV per atom and volumes by 1% on average. Its competing phases and elements may have used any of our builds. Put on one zero, their energies agreed within 0.13 meV per atom in nine of ten, but about one magnetic run in fifty ended in another state."}, "notes": ["A learned potential took the relaxation's first steps, and DFT finished it. No distortion of lower symmetry was looked for, except any that an order of spins or orbitals brings, so the crystal may be unstable against one.", "The hull is built from a list of measured and predicted phases of these elements, in the same method. Most of those were relaxed by a learned potential and then loosely by DFT, which in a few left the potential's cell as it was.", "A label such as La1 counts that element's sites, in the structure's order.", "The formation energy is relative to double hcp La, hcp Mg, diamond Si and O₂ molecules.", "Our list of phases has no other structure of this formula, so none was compared.", "The gap in r²SCAN is typically 20 to 30% too narrow, by our tests."], "structure": {"cell": {"a": 9.561, "c": 6.989}, "sites": [["La", "2b", "1/3", "2/3", 0], ["La", "6c", 0.015, 0.244, 0.2535], ["Mg", "2b", "1/3", "2/3", 0.4952], ["Si", "6c", 0.0284, 0.4059, 0.7567], ["O", "2a", 0, 0, 0.3274], ["O", "6c", 0.0488, 0.2926, 0.5963], ["O", "6c", 0.1117, 0.38, 0.948], ["O", "6c", 0.1349, 0.5971, 0.707], ["O", "6c", 0.1631, 0.6615, 0.2866]], "relaxed_in": "r²SCAN", "before_relaxation": {"source": "a guess, made by putting other elements into another crystal's structure, and relaxing or resizing it with learned potentials", "space_group": "P6_3", "cell": {"a": 9.558, "c": 6.991}, "sites": [["La", "2b", "1/3", "2/3", 0], ["La", "6c", 0.0159, 0.2444, 0.2533], ["Mg", "2b", "1/3", "2/3", 0.4939], ["Si", "6c", 0.0284, 0.4065, 0.7556], ["O", "2a", 0, 0, 0.3277], ["O", "6c", 0.047, 0.2907, 0.5972], ["O", "6c", 0.1119, 0.3812, 0.947], ["O", "6c", 0.1351, 0.5969, 0.7029], ["O", "6c", 0.1628, 0.6598, 0.2863]]}}, "values": {"formation_energy_eV_per_atom": -3.49, "energy_above_hull_meV_per_atom": 0, "cohesive_energy_eV_per_atom": 6.75, "band_gap_eV": 5.22, "gap_is_direct": false, "least_direct_gap_eV": 5.24, "density_g_per_cm3": 5.23, "volume_Å3_per_atom": 13.18, "magnetic_order": "none", "dimensions_of_bonding": 3, "is_polar": true, "nearest_neighbours_Å": {"Si–O": 1.62, "Mg–O": 2.17, "La–O": 2.32}, "neighbours": {"La1": "9 O (3 at 2.52, 3 at 2.57 and 3 at 2.64 Å)", "La2": "8 O at 2.32 to 2.87 Å [1 more O at 3.51 Å]", "Mg": "6 O (3 at 2.17 and 3 at 2.23 Å) [distorted MgO₆ trigonal prism]", "Si": "4 O (2 at 1.62 and 2 at 1.64 Å) [SiO₄ tetrahedron, angles 103 to 115°]", "O1": "3 La at 2.32 Å", "O2": "1 Si at 1.64 Å and 3 La (1 at 2.43, 1 at 2.49 and 1 at 2.87 Å)", "O3": "1 Si at 1.64 Å and 3 La (1 at 2.43, 1 at 2.52 and 1 at 2.71 Å)", "O4 and O5": "1 Si at 1.62 Å, 1 Mg at 2.17 to 2.23 Å and 2 La at 2.57 to 2.84 Å"}, "shortest_distances_of_other_pairs_Å": {"La–Si": 3.22, "Mg–Si": 3.28, "La–Mg": 3.46, "La–La": 3.92}, "lowest_mixture_of_other_formulas": [{"formula": "La2SiO5", "space_group": "P2_1/c", "share_of_atoms": 0.571, "formation_energy_eV_per_atom": -3.604, "structure_is_from": "the Materials Project"}, {"formula": "La2Si2O7", "space_group": "P-1", "share_of_atoms": 0.262, "formation_energy_eV_per_atom": -3.49, "structure_is_from": "the Materials Project"}, {"formula": "Mg2SiO4", "space_group": "Pnma", "share_of_atoms": 0.167, "formation_energy_eV_per_atom": -3.079, "structure_is_from": "the Materials Project"}], "energy_above_that_mixture_meV_per_atom": -4}, "notes_on_the_results": {"notes": ["Through its 9 O, La1 shares faces with 2 Mg, edges with 6 La and 3 Si, and corners with 3 Si. Through its 8 O, La2 shares edges with 6 La and 2 Si, and corners with 2 La, 2 Mg and 3 Si. Through its 6 O, Mg shares faces with 2 La, and corners with 6 La and 6 Si. Through its 4 O, Si shares edges with 3 La, and corners with 4 La and 2 Mg.", "The relaxed crystal is itself among the listed phases, one built by analogy with a form of CaLa₄Si₃O₁₃.", "No moments survive from a start with parallel spins.", "The band gap is indirect, from M to Γ. The least direct gap lies at Γ."]}, "run_times": {"relaxation_and_ground_state": ["The learned potential PET-MAD, first guess at the structure, which DFT may not use (42 atoms): 16 s on 4 vCPUs (AMD EPYC).", "r²SCAN single point, 2 runs (42 atoms): 18 s (96 k-points) and 19 s (36 k-points, spin-polarised) on 16 vCPUs (AMD EPYC).", "r²SCAN relaxation (42 atoms, 36 k-points, 5 steps): 21 s on 16 vCPUs (AMD EPYC).", "r²SCAN single point with band energies, 2 runs (42 atoms, 36 k-points): 25 s (bands at 24 k-points) and 36 s (bands at 48 k-points) on 16 vCPUs (AMD EPYC).", "Together these used 33 vCPU-minutes."]}}